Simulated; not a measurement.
{"formula": "Pd6PtAu5", "space_group": "Cmmm", "property": "plasma frequency and Fermi velocity", "method": {"name": "r²SCAN", "program": "The DFT code and BoltzTraP2 26.3.1", "known_error": "In our tests on 28 metals, its plasma frequencies missed the measured ones by 13% in the median and were mostly too high, most of all in the magnets Fe and FeSn, at 1.7 and 2.6 times the measured."}, "notes": ["BoltzTraP2 interpolated the bands from 3292 irreducible k-points. The sums over the Fermi surface are at 300 K, without spin–orbit coupling. The plasma frequency is Drude's, unscreened. All electrons are taken to have one mean free path λ, which isn't calculated. Correlations that make electrons heavier are left out."], "structure": {"cell": {"a": 3.992, "b": 12.062, "c": 7.963}, "sites": [["Pd", "4k", 0, 0, 0.245], ["Pd", "8n", 0, 0.3343, 0.2486], ["Pt", "2b", 0.5, 0, 0], ["Au", "2c", 0.5, 0, 0.5], ["Au", "4i", 0, 0.1659, 0], ["Au", "4j", 0, 0.1666, 0.5]], "relaxed_in": "r²SCAN", "starting_structure": "a calculated one from the Alexandria database"}, "values": {"plasma_frequency_eV": 4.7, "rms_fermi_velocity_1e5_m_per_s": 3.94, "resistivity_times_mean_free_path_1e-16_ohm_m2": 10.6, "lowest_plasma_frequency_eV": 4.2, "highest_plasma_frequency_eV": 5.07, "resistivity_times_mean_free_path_along_best_axis_1e-16_ohm_m2": 9.38, "resistivity_times_mean_free_path_along_worst_axis_1e-16_ohm_m2": 12.7}, "ground_state": {"method": "r²SCAN", "program": "dft", "energy_above_hull_meV_per_atom": 30, "magnetic_order": "none"}, "notes_on_the_results": {"notes": ["The plasma frequency is 5.07 eV along a, 4.80 along b and 4.20 along c, with a root mean square of 4.70. On their own k-mesh, these sums have 0.87 states per eV and atom at the Fermi level.", "The resistivity times λ is 9.38 × 10⁻¹⁶ Ω m² along a, 10.2 along b and 12.7 along c, with a harmonic mean of 10.6."]}, "run_times": {"this_property": ["r²SCAN single point with band energies, 14 runs (12 atoms, 240 k-points): from 17 s to 58 s (both of those: bands at 658 k-points) on 16 vCPUs, summing to 8.2 min.", "BoltzTraP2, band interpolation and Boltzmann transport, 4 runs (12 atoms, 13 bands): from 12 s (81 irreducible k-points) to 15 s (1,224 irreducible k-points) on 4 vCPUs (Intel Xeon), summing to 54 s.", "BoltzTraP2, band interpolation and Boltzmann transport (12 atoms, 13 bands, 3,292 irreducible k-points): 54 s on 32 vCPUs (Intel Xeon).", "Together these used 2.7 vCPU-hours."]}}